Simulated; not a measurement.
{"formula": "Cu8SiS6", "space_group": "Pmn2_1", "property": "spin–orbit splittings at the band edges", "method": {"name": "r²SCAN with spin–orbit coupling", "program": "dft", "known_error": "In our tests on 11 semiconductors with no atom heavier than tellurium, r²SCAN's split-off energies were typically 5% under the measured ones (in Carrier and Wei, arXiv:cond-mat/0403409), while its gaps are usually too narrow, and its spin splittings have had only one test against measurement (Sakano et al., arXiv:1205.3005)."}, "notes": ["The bands, and so the gap, were made self-consistent with spin–orbit coupling, with no atom moved.", "Coordinates of k are in the reciprocal axes of the conventional cell.", "The remaining notes are on the crystal's structure and ground state.", "r²SCAN puts Cu's and Ag's filled d levels too high, so such a compound's gap is typically 0.6 to 1.1 eV too narrow, and can close."], "caution": "Some of these results are doubtful; see the notes after them.", "values": {"r²SCAN_gap_without_the_coupling_eV": 1.14, "r²SCAN_gap_with_the_coupling_eV": 1.12, "valence_top_at": "near k = (0, 0.04, 0)", "conduction_bottom_at": "Γ", "valence_spin_splitting_meV": 27, "valence_spin_splitting_coefficient_α_eV_Å": 0.39, "conduction_spin_splitting_meV": 0, "conduction_spin_splitting_coefficient_α_eV_Å": "under 0.05"}, "measured": ["Measured on Cu8SiS6 (phase matching PDF 00-039-1198, Pmn21): band gap 1.84 eV (film, photoluminescence)."], "structure": {"cell": {"a": 6.986, "b": 6.867, "c": 9.635}, "sites": [["Cu", "2a", 0, 0.1024, 0], ["Cu", "2a", 0, 0.2361, 0.4496], ["Cu", "4b", 0.2069, 0.0246, 0.2261], ["Cu", "4b", 0.2084, 0.614, 0.8234], ["Cu", "4b", 0.2099, 0.6523, 0.1215], ["Si", "2a", 0, 0.7513, 0.4783], ["S", "2a", 0, 0.2813, 0.2159], ["S", "2a", 0, 0.5067, 0.6147], ["S", "2a", 0, 0.7691, 0.9703], ["S", "2a", 0, 0.9954, 0.6099], ["S", "4b", 0.2463, 0.2541, 0.8596]], "relaxed_in": "r²SCAN", "starting_structure": "a calculated one from the Materials Project"}, "ground_state": {"method": "r²SCAN", "program": "dft", "energy_above_hull_meV_per_atom": 48, "magnetic_order": "none"}, "notes_on_the_results": {"notes": ["r²SCAN's gap with the coupling, 1.12 eV, is well under HSE06's with spin–orbit coupling, 1.97, which can make the spin splittings many times too large.", "Without the coupling, neither edge is a threefold level that lies clear of the other bands, so no split-off energy is given.", "Spins at the valence edge: the band's two branches lie 27 meV apart. The edge lies 0.038 Å⁻¹ from Γ, where time reversal makes them meet, and 8.8 meV higher than the band there. Near Γ they part by 2αk, with a linear coefficient α of 0.39 eV Å along [0 1 0] and next to nothing across it. The spins keep mostly to one axis, along [1 0 0]. Their component along it makes up 100% of their squared length, with each direction of k weighted by its splitting squared. Rashba's pattern makes up 54% of the spins' squared length, with the same weights.", "Spins at the conduction edge: the band's two branches lie within 1 meV of each other. Near Γ they have no splitting that is linear in k, or one with a coefficient under 0.05 eV Å. The fit gives about 0.013, which is too small to be resolved here."]}, "run_times": {"this_property": ["r²SCAN+SOC single point with band energies (30 atoms, 24 k-points, with a search for the band edges over many further k-points): 3.9 min on 16 vCPUs (AMD EPYC)."]}}